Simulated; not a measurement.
{"formula": "Pd8InSi2", "space_group": "C2/m", "property": "optical response and colour of a metal", "method": {"name": "r²SCAN", "program": "dft", "known_error": "In our tests on 21 metals, its reflectance near 633 nm missed the measured one by 4 percentage points in the median, but by 19 to 28 in copper, TiN and AuAl₂, and in an earlier test by 38 in VN."}, "notes": ["The spectrum is that of independent particles, without local fields or spin–orbit coupling. The free electrons' damping isn't calculated, but taken as 0.1 eV. The transitions between bands are smeared by 0.1 eV, and their lifetimes, which would smooth peaks and dips, are left out.", "A reflectance is a flat surface's at normal incidence, and the colour is that of its mirror reflection in daylight. They and ε are means over polarisations. The film is free-standing and has that mean ε, and the sunlight is AM1.5G. The sphere is far smaller than the wavelength, and a value for a range is a mean over photon energy.", "The lowest plasmon is taken as the first energy at which ε₁ rises through zero with an ε₂ under 2, or under 5 if that zero is sharp."], "values": {"unscreened_plasma_energy_of_free_electrons_eV": 4.67, "least_unscreened_plasma_energy_over_polarisations_eV": 4.41, "polarisation_of_plasmon_and_onset": "in the direction in which the crystal conducts best", "lowest_plasmon_eV": null, "interband_onset_eV": null, "reflectance_percent": {"450 nm": 49, "550 nm": 56, "633 nm": 61, "650 nm": 62}, "permittivity_at_633_nm": {"ε1": -7.6, "ε2": 15}, "interband_ε2": {"0.5 eV": 93, "0.75 eV": 50, "1 eV": 37, "1.25 eV": 23, "1.5 eV": 20, "2 eV": 14, "3 eV": 9.6, "5 eV": 5.7}, "plasmonic_quality_−ε1/ε2_at_633_nm": 0.5, "colour_CIELAB": {"L*": 80, "a*": 1, "b*": 7, "C*": 8}, "sunlight_absorbed_by_an_opaque_piece_percent": 36, "daylight_through_a_10_nm_film_percent": 32, "width_of_hyperbolic_range_eV": 0.0, "absorption_of_a_small_sphere_in_water_um2_per_um3": {"400 to 700 nm": 22, "700 to 1350 nm": 5.3}, "mean_interband_ε2_from_800_to_2500_nm": 39}, "structure": {"cell": {"a": 7.326, "b": 10.812, "c": 4.451, "beta": 105.73}, "sites": [["Pd", "4g", 0, 0.2456, 0], ["Pd", "4i", 0.3861, 0, 0.1892], ["Pd", "8j", 0.1975, 0.1292, 0.5889], ["In", "2a", 0, 0, 0], ["Si", "4h", 0, 0.3203, 0.5]], "relaxed_in": "r²SCAN", "starting_structure": "a calculated one from the Alexandria database"}, "ground_state": {"method": "r²SCAN", "program": "dft", "energy_above_hull_meV_per_atom": 53, "magnetic_order": "none"}, "notes_on_the_results": {"notes": ["The free electrons' plasma energy is 4.67 eV (5.0 at 11° from c, 4.6 at 27° from a and 4.4 along b). The plasmon is given for light polarised in the direction in which the crystal conducts best. That polarisation's ε₁ first rises through zero at 4.09 eV, but with an ε₂ of 6.4 that is too damped to count as a plasmon. That polarisation has no plasmon up to 24 eV.", "For light polarised in the direction in which the crystal conducts best, the ε₂ of the transitions between bands is already over 1 at 0.3 eV, the lowest energy that is looked at, so no onset is given.", "At 633 nm, depending on the polarisation, the reflectance runs from 57 to 64%, a contrast of 7 points.", "The absorption of a small sphere of it in water has no strong, clear peak between 0.5 and 5 eV, but rises to 66 μm² per μm³ by 5 eV. The sphere's plasmon needs ε₁ near −3.5 and a small ε₂.", "From 5.19 eV to 6.71 eV, ε₁ is negative for one polarisation and positive for another, and that is the widest of several such stretches. But to count as hyperbolic it has to be larger in size than ε₂ in both, and no such range is 0.05 eV wide. Within that stretch it comes nearest at 5.36 eV, where ε is −0.23 + 5.9i along b and 0.79 + 5.5i nearly perpendicular to the ab plane."]}, "run_times": {"this_property": ["r²SCAN single point with independent-particle optics (11 atoms, 360 k-points, 180-point k-mesh for the optics, 176 bands, k·p interpolation between the k-points): 1.9 min on 16 vCPUs (Intel Xeon)."]}}